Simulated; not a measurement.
{"formula": "EuMnOS", "space_group": "P6_3mc", "property": "a calculation that gave no result", "of": {"calculation": "magnetocrystalline anisotropy", "settings": {"functional": "r2SCAN", "self-consistent": true}}, "method": {"name": "magnetocrystalline anisotropy, for the crystal as relaxed in r²SCAN", "program": "dft"}, "notes": ["The remaining notes are on the crystal's structure and ground state.", "r²SCAN can make the volume of a compound of divalent Eu 5% too small.", "r²SCAN puts europium's filled 4f states too high, so the real gap may be much wider than r²SCAN's.", "r²SCAN can choose the wrong magnetic order, or give one to a crystal that really has none."], "caution": "The crystal's structure or ground state is in some doubt; see the notes after the results.", "structure": {"cell": {"a": 3.913, "c": 11.362}, "sites": [["Eu", "2b", "1/3", "2/3", 0], ["Mn", "2a", 0, 0, 0.2365], ["O", "2a", 0, 0, 0.0662], ["S", "2b", "1/3", "2/3", 0.3135]], "relaxed_in": "r²SCAN", "starting_structure": "a calculated one from the Alexandria database"}, "ground_state": {"method": "r²SCAN", "program": "dft", "energy_above_hull_meV_per_atom": 0, "magnetic_order": "antiferromagnetic", "kind_of_order_is_decided_in_this_method": false}, "notes_on_the_results": {"notes": ["The anisotropy is not settled, since the spins' response to spin–orbit coupling comes out unstable. An unstable response may be the method's fault, or the calculated collinear order may be no minimum.", "The remaining notes are on the crystal's structure and ground state.", "The magnetic order is undecided, since the states that were compared may fill their orbitals differently.", "In its magnetic order, a distortion shifts atoms by up to 0.03 Å, which is averaged out in the structure that is given."]}, "run_times": {"this_calculation": ["r²SCAN single point with force-theorem magnetic anisotropy, stopped by an error, 3 runs (16 atoms, 48 k-points, spin-polarised): 1.9 to 2.4 min each on 16 vCPUs (Intel Xeon), summing to 6.3 min."]}}